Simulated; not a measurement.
{"formula": "ZrNbW14", "space_group": "Cmmm", "property": "plasma frequency and Fermi velocity", "method": {"name": "r²SCAN", "program": "The DFT code and BoltzTraP2 26.3.1", "known_error": "In our tests on 28 metals, its plasma frequencies missed the measured ones by 13% in the median and were mostly too high, most of all in the magnets Fe and FeSn, at 1.7 and 2.6 times the measured."}, "notes": ["BoltzTraP2 interpolated the bands from 6728 irreducible k-points. The sums over the Fermi surface are at 300 K, without spin–orbit coupling. The plasma frequency is Drude's, unscreened. All electrons are taken to have one mean free path λ, which isn't calculated. Correlations that make electrons heavier are left out."], "structure": {"cell": {"a": 6.375, "b": 9.038, "c": 9.044}, "sites": [["Zr", "2a", 0, 0, 0], ["Nb", "2b", 0.5, 0, 0], ["W", "2c", 0.5, 0, 0.5], ["W", "2d", 0, 0, 0.5], ["W", "4e", 0.25, 0.25, 0], ["W", "4f", 0.25, 0.25, 0.5], ["W", "8n", 0, 0.2501, 0.2525], ["W", "8o", 0.2516, 0, 0.2574]], "relaxed_in": "r²SCAN", "starting_structure": "a calculated one from the Alexandria database"}, "values": {"plasma_frequency_eV": 6.24, "rms_fermi_velocity_1e5_m_per_s": 8.14, "resistivity_times_mean_free_path_1e-16_ohm_m2": 11.3, "lowest_plasma_frequency_eV": 6.12, "highest_plasma_frequency_eV": 6.34, "resistivity_times_mean_free_path_along_best_axis_1e-16_ohm_m2": 10.8, "resistivity_times_mean_free_path_along_worst_axis_1e-16_ohm_m2": 12.1}, "ground_state": {"method": "r²SCAN", "program": "dft", "energy_above_hull_meV_per_atom": 53, "magnetic_order": "none"}, "notes_on_the_results": {"notes": ["The plasma frequency is 6.34 eV along a, 6.26 along b and 6.12 along c, with a root mean square of 6.24. On their own k-mesh, these sums have 0.37 states per eV and atom at the Fermi level.", "The resistivity times λ is 10.8 × 10⁻¹⁶ Ω m² along a, 11.0 along b and 12.1 along c, with a harmonic mean of 11.3."]}, "run_times": {"this_property": ["r²SCAN single point with band energies, 22 runs (16 atoms, 180 k-points): from 8 s (bands at 60 k-points) to 1.7 min (bands at 320 k-points) on 16 vCPUs, summing to 16 min.", "BoltzTraP2, band interpolation and Boltzmann transport, 5 runs (16 atoms, 16 bands): from 9 s (60 irreducible k-points) to 47 s (2,371 irreducible k-points) on 4 vCPUs (AMD EPYC), summing to 1.8 min.", "BoltzTraP2, band interpolation and Boltzmann transport (16 atoms, 16 bands, 6,728 irreducible k-points): 3.3 min on 32 vCPUs (AMD EPYC).", "Together these used 6.1 vCPU-hours."]}}